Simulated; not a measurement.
{"formula": "Sr2CrO5", "space_group": "C2/m", "property": "effective masses", "method": {"name": "r²SCAN without spin–orbit coupling or phonons, as the bare bands' conductivity masses, averaged over each edge's carriers at 300 K", "program": "The DFT code and BoltzTraP2 26.3.1"}, "notes": ["A carrier's mass is the harmonic mean over directions.", "The distance to the next band is the least at one k-point, among the states within 0.1 eV of the edge.", "Values are capped at 50 mₑ. A heavier mass is only rough, and the interpolation's noise can make it far too light.", "Coordinates of k are in the reciprocal axes of the conventional cell."], "caution": "Some of these results are doubtful; see the notes after them.", "structure": {"cell": {"a": 13.186, "b": 5.84, "c": 7.247, "beta": 112.35}, "sites": [["Sr", "4i", -0.0025, 0, 0.2423], ["Sr", "4i", 0.3508, 0, 0.8909], ["Cr", "4i", 0.3226, 0, 0.3567], ["O", "4g", 0, 0.2481, 0], ["O", "4i", 0.2018, 0, 0.3695], ["O", "4i", 0.4139, 0, 0.5836], ["O", "8j", 0.1659, 0.2699, 0.7689]], "relaxed_in": "r²SCAN", "starting_structure": "a calculated one from the Open Quantum Materials Database"}, "values": {"electron_mass_mₑ": 11, "electron_masses_by_direction_mₑ": {"at 3° from c": 8.3, "along b": 10, "at 3° from the normal to the bc plane": 21}, "electron_density_of_states_mass_mₑ": 15, "effective_density_of_conduction_states_at_300_K_per_cm3": 1.5e+21, "conduction_bottom_at": "zone-boundary point k = (1, 0, 0)", "distance_to_the_next_conduction_band_eV": 0.0, "hole_mass_mₑ": 2.9, "hole_masses_by_direction_mₑ": {"along b": 1.1, "at 10° from c": 13, "at 10° from the normal to the bc plane": "over 50"}, "hole_density_of_states_mass_mₑ": 5.5, "effective_density_of_valence_states_at_300_K_per_cm3": 3.2e+20, "valence_top_at": "zone-boundary point k = (1, 0, −0.5)", "distance_to_the_next_valence_band_eV": 0.59}, "ground_state": {"method": "r²SCAN", "program": "dft", "energy_above_hull_meV_per_atom": 61, "magnetic_order": "none"}, "notes_on_the_results": {"notes": ["Holes, whose edge lies at the zone-boundary point k = (1, 0, −0.5): 1.08 mₑ along b, 12.7 at 10° from c and 57 at 10° from the normal to the bc plane, with a harmonic mean of 2.94. Their density-of-states mass, with all bands and valleys, is 5.51 mₑ. At the edge's own wavevector, the next band lies 0.73 eV lower. Among the states within 0.1 eV of the edge, that vertical distance falls to about 0.59 eV.", "HSE06 puts the conduction bottom near k = (0, 0.52, 0), so the electrons' masses may differ from these.", "The gap of these bands, 1.10 eV, is well under HSE06's with spin–orbit coupling, 2.13, so their edges may be other states than the real ones, or have other shapes.", "The remaining notes are on the crystal's structure and ground state.", "At its size, the gap in r²SCAN is typically 20 to 40% too narrow, by our tests, and can be under half the real one."], "on_the_method": {"known_error": "We have no test on bands as narrow as its electrons', whose masses depend strongly on the functional, and whose real carriers often hop as small polarons."}}, "run_times": {"this_property": ["r²SCAN single point with band energies, 5 runs (16 atoms, 48 k-points): from 9 s (bands at 69 k-points) to 19 s (bands at 320 k-points) on 16 vCPUs (AMD EPYC), summing to 71 s.", "r²SCAN single point with band energies (16 atoms, 48 k-points, bands at 1 k-point): 12 s on 4 vCPUs (AMD EPYC).", "BoltzTraP2, band interpolation and Boltzmann transport (16 atoms, 5 bands, 581 irreducible k-points): 6 s on 4 vCPUs (Intel Xeon).", "Together these used 20 vCPU-minutes."]}}